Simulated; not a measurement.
{"fragment": "CH3NC(CH2)NCH3", "formula": "C4H8N2", "face": "NiSi₂(111)", "about": "Part of a network of reactions for the thermal atomic layer deposition of NiSi2 on itself. The slab was cut from the crystal at rev-vdW-DF2's lattice (a = 5.437 Å), and is 10.9 Å thick, with its lowest 50% of atoms held and Si outermost. In rev-vdW-DF2 it had the lowest surface energy of 18 endings of 9 low-index faces that aren't polar, each in its smallest cell, at chemical potentials midway between those of the film's equilibria with its two neighbouring solids. In rev-vdW-DF2's tests of this slab with Cl, CO and an adatom, a finer k-mesh than the energies' moved an energy of adsorption by up to 0.02 eV (2.5%), a wider cell (where the site was the same) by 0.009 eV (1.1%), and more held layers by 0.01 eV (1.2%), where the percentages are of those energies' mean size.", "method": "Plane-wave PAW DFT. rev-vdW-DF2 made the structures and vibrations, from starts that learned potentials proposed, and r²SCAN+rVV10, optB88-vdW and RPBE are single points on those structures. optB88-vdW is close kin to rev-vdW-DF2, so their agreement shows little, and RPBE has no dispersion, so it binds large fragments too weakly. A star marks what is adsorbed. Each fragment is alone in its cell on a clean face, where a film that grows is crowded and rough. Energies are electronic, with no zero-point energy unless they say so. The slab is Ni36Si72, with its lowest 54 atoms held, in a cell of 1.15 nm² by 27.5 Å, with a dipole correction. Its k-mesh is 2×2 shifted for structures and 3×3 shifted for energies, which are extrapolated from a Gaussian smearing of 0.2 eV. Each energy had a search for lower electronic states. rev-vdW-DF2's also tested for a magnet, and the other methods have spin only where it found one. Free molecules and solids were relaxed in rev-vdW-DF2 too, in cells and meshes of their own, and each method has one cutoff for them and the slab. Atoms count as bonded within 1.22 times the sum of their covalent radii plus 0.1 Å, and hollows of different stacking aren't told apart. Wavenumbers are with the slab held still, so by the reduced mass the stretch of a bond to one of its atoms is too low, by up to about half where that atom is much the lighter.", "search": "The learned potential PET-MAD relaxed 112 starts, which were made by docking it at random sites. It then tried 96 changes to the lowest. Another learned potential relaxed 144 more starts. DFT relaxed 4 of the proposed structures.", "known_errors": ["Against 9 binding energies of H, O and small molecules on Ru, Rh and Ir, derived from measurements, the mean absolute error was 0.33 eV (29% of the mean size) in rev-vdW-DF2, 0.49 (43%) in r²SCAN+rVV10, 0.33 (29%) in optB88-vdW and 0.29 (25%) in RPBE. In rev-vdW-DF2, all of them were too strong. RPBE's error is mostly that of NH₃ and two alkanes, which it binds too weakly or not at all. In rev-vdW-DF2, 7 differences between them of over 0.2 eV (0.61 on average) were 25% off, and 100% had the right sign. So rev-vdW-DF2 missed our pass mark (0.2 eV and 25%, with differences under 50% off and 85% right in sign). Trends between faces are barely tested. No measured case had a halogen, a precursor or a large ligand, or was on Mo or a compound.", "A random 75 early fragments were searched again, about three times as hard and from another seed. In rev-vdW-DF2 that found a state over 0.1 eV lower (3% of a mean formation energy) in 6 of them, by at most 0.8 eV. The larger ones among them had had about 50 to 65 starts on PET-MAD, where later ones have 112."], "first_starts_that_became_something_else_on_PET-MAD": {"cyclo[C(NCH3)CH2N(CH3)]*": 1, "cyclo[C(CH2)N(CH3)N(CH3)]*": 1}, "formation_energy_eV": {"reaction": "4 CH4(g) + 2 NH3(g) → CH3NC(CH2)NCH3* + 7 H2(g)", "rev-vdW-DF2": 3.53, "r²SCAN+rVV10": 4.04, "optB88-vdW": 3.38, "RPBE": 5.56, "range": "2.18 eV, 53% of their mean size (0.66 eV without RPBE)", "signs": "agree"}, "in_rev-vdW-DF2": {"bonded": "C to 1 Si; N to 1 Si (×2)", "bonds_to_the_slab_Å": {"C1–Si(s)": [2.03], "N5–Si(s)": [1.9], "N10–Si(s)": [1.84]}, "own_bonds_Å": {"C1–C4": 1.46, "C4–N5": 1.37, "N5–C6": 1.47, "C4–N10": 1.39, "N10–C11": 1.48}, "bader_charge_e": -1.5, "bader_charges_e": {"C1": -0.48, "C4": 0.83, "N5": -1.32, "C6": 0.3, "N10": -1.35, "C11": 0.31}, "work_function_eV": {"clean": 4.74, "with_it": 3.93}, "largest_move_of_a_slab_atom_Å": 0.14, "poses_and_their_eV_above_it_on_the_structures_mesh": [["C to 1 Si; N to 1 Si (×2)", 0.0], ["C to 1 Si; C to 1 Ni; N to 1 Si (×2)", 0.08]], "structure_Å": "C1 0.00 0.00 1.95; H2 -0.98 -0.31 2.34; H3 0.82 -0.51 2.47; C4 0.17 1.45 1.89; N5 1.42 2.02 1.86; C6 2.50 1.42 2.65; H7 2.17 1.31 3.69; H8 2.84 0.44 2.27; H9 3.36 2.10 2.62; N10 -0.93 2.28 1.73; C11 -0.90 3.53 2.52; H12 -0.81 3.27 3.59; H13 -1.86 4.05 2.37; H14 -0.08 4.21 2.24; Si(s) 0.11 -0.71 0.05; Si(s) 1.94 2.51 0.09; Si(s) -1.71 2.43 0.07"}, "run_times": ["a search for a fragment's poses with the learned potential PET-MAD (122 atoms): 1,822 s on 16 vCPUs (Intel Xeon).", "relaxations with a learned potential, and not DFT (122 atoms): 32 s on one shared H100.", "rev-vdW-DF2 relaxation of a slab, 5 runs (108 to 122 atoms): 33 to 606 s each on 16 vCPUs (AMD EPYC, Intel Xeon).", "rev-vdW-DF2 single point on a slab, with a search for lower electronic states, 4 runs (108 to 122 atoms): 26 to 428 s each on 16 vCPUs (AMD EPYC, Intel Xeon).", "r²SCAN+rVV10 single point on a slab, with a search for lower electronic states, 2 runs (108 to 122 atoms): 128 to 164 s each on 16 vCPUs (AMD EPYC).", "optB88-vdW single point on a slab, with a search for lower electronic states, 2 runs (108 to 122 atoms): 47 to 69 s each on 16 vCPUs (AMD EPYC).", "RPBE single point on a slab, with a search for lower electronic states, 2 runs (108 to 122 atoms): 45 to 51 s each on 16 vCPUs (AMD EPYC).", "rev-vdW-DF2 force constants of an adsorbate by finite differences in the DFT code, 3 runs (122 atoms): 507 to 1,332 s each on 16 vCPUs (AMD EPYC, Intel Xeon)."]}